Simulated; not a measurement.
{"formula": "YIr3B2", "space_group": "P6/mmm", "property": "surface energy and work function", "of": {"face": "(1 0 -1 1)", "terminations": ["Ir, with B at 0.43 Å beneath it as cut", "B, with YIr2 at 0.87 Å beneath it as cut"]}, "method": {"name": "r²SCAN on a slab", "program": "dft", "known_error": "In our r²SCAN tests, work functions were 0.2 eV too low on average and up to 0.7 (37 faces of 16 crystals), and five elements' mean surface energies within 21% of measurement; compounds' are untested."}, "notes": ["The surface stress is rough: in our test on one face of a metal, it went from 0.8 to 1.9 N/m with the mesh and the thickness.", "The slab's two sides differ, so its energy and stress are their means, and any pair of numbers is in the order of the terminations.", "The slab is bare and stoichiometric. A learned potential (PET-OMat) chose its cut and starting positions, from which r²SCAN relaxed it, with its middle held. A reconstruction may have been missed, and no other thickness was tried.", "The values leave out spin–orbit coupling."], "structure": {"cell": {"a": 5.444, "c": 3.125}, "sites": [["Y", "1a", 0, 0, 0], ["Ir", "3g", 0.5, 0, 0.5], ["B", "2c", "1/3", "2/3", 0]], "relaxed_in": "r²SCAN", "starting_structure": "a measured one from the Crystallography Open Database", "slab": {"atoms": 30, "thickness_A": 13.0, "surface_cell": {"a": 5.44, "b": 6.28, "gamma": 64.3}}}, "values": {"mean_surface_energy_J_per_m2": 1.96, "work_function_eV": [4.51, 3.98], "mean_tensile_surface_stress_averaged_over_directions_N_per_m": 0.2, "outer_atoms_move_out_from_slab_middle_A": [{"Ir": -0.36}, {"B": -0.24}]}, "ground_state": {"method": "r²SCAN", "program": "dft", "energy_above_hull_meV_per_atom": 13, "magnetic_order": "none"}, "notes_on_the_results": {"notes": ["The cut breaks 19.5 Ir–B (2.22 Å), 19.5 Y–Ir (3.14 Å), 6.5 Ir–Ir (2.72 Å), 6.5 Y–B (3.14 Å) and 3.2 Y–Y (3.12 Å) bonds per nm², for the two new faces together.", "Another cut of this face gives 1.94 J/m².", "The remaining notes are on the crystal's structure and ground state.", "The crystal's relaxation began in space group C2/m with 6 atoms in the primitive cell, and ended within 0.03 Å of the higher symmetry of space group P6/mmm."]}, "run_times": {"this_property": ["The learned potential PET-OMat, first guess at the structure, which DFT may not use (6 atoms): 11 s on 4 vCPUs (Intel Xeon).", "The learned potential PET-OMat, screening and relaxations of candidate slabs, 4 runs (at most 112 atoms): from 49 s (1 face) to 3.6 min (11 faces) on 16 vCPUs, summing to 6.6 min.", "r²SCAN relaxation in a fixed cell, 5 runs (cell with vacuum): from 29 s (18 atoms, 84 k-points, 5 steps) to 2.1 min (60 atoms, 24 k-points, 8 steps) on 16 vCPUs (AMD EPYC), summing to 6.7 min.", "r²SCAN single point, 8 runs: from 12 s (6 atoms, 2,520 k-points) to 1.8 min (60 atoms, 60 k-points, cell with vacuum) on 16 vCPUs (AMD EPYC), summing to 8.0 min.", "r²SCAN single point, 2 runs (6 atoms): 18 s (2,100 k-points) and 45 s (2,250 k-points) on 4 vCPUs (AMD EPYC).", "Together these used 5.7 vCPU-hours.", "These runs were for 5 cuts of its faces together."]}}